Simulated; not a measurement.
{"formula": "YOF", "space_group": "Pnma", "property": "surface energy and band edges", "of": {"face": "(2 0 1)", "termination": "OF, with O at 0.14 Å beneath it as cut"}, "method": {"name": "r²SCAN on a slab, with HSE06 for the band edges that are marked so", "program": "dft", "known_error": "In our tests on ten faces, ionisation energies were on average 0.4 eV off in HSE06 and 0.8 in r²SCAN, and up to 1.1 and 1.7 too low (MgO), and seven faces' affinities 0.3 and 0.4 eV off on average, and up to 0.9 and 1.2; the surface energy is untested."}, "notes": ["The band edges are the crystal's own, and leave out the face's states in the gap.", "The cut breaks 8.0 Y–F (2.37 to 2.43 Å) and 8.0 Y–O (2.29 to 2.30 Å) bonds per nm², for the two new faces together.", "The slab is bare and stoichiometric. A learned potential (PET-OMat) chose its cut and starting positions, from which r²SCAN relaxed it, with its middle held. A reconstruction may have been missed.", "The remaining notes are on the crystal's structure and ground state.", "The gap in r²SCAN is typically 20 to 30% too narrow, by our tests."], "caution": "Some of these results are doubtful; see the notes after them.", "structure": {"cell": {"a": 7.617, "b": 3.798, "c": 5.41}, "sites": [["Y", "4c", 0.128, 0.25, 0.2118], ["O", "4c", 0.3605, 0.25, 0.4831], ["F", "4c", 0.3939, 0.25, 0.9834]], "relaxed_in": "r²SCAN", "starting_structure": "a calculated one from the Open Quantum Materials Database", "slab": {"atoms": 72, "thickness_A": 18.7, "surface_cell": {"a": 3.8, "b": 13.23, "gamma": 90.0}}}, "values": {"surface_energy_J_per_m2": 0.82, "ionisation_energy_eV": 6.88, "electron_affinity_eV": 0.87, "ionisation_energy_hse06_eV": 7.62, "electron_affinity_hse06_eV": 0.42, "gap_at_face_eV": 5.12, "filled_surface_states_above_valence_top_eV": 0.56, "empty_surface_states_below_conduction_bottom_eV": 0.32, "tensile_surface_stress_averaged_over_directions_N_per_m": 2.7, "outer_atoms_move_out_from_slab_middle_A": {"F": 0.05, "O": -0.09}}, "ground_state": {"method": "r²SCAN", "program": "dft", "energy_above_hull_meV_per_atom": 13, "magnetic_order": "none"}, "notes_on_the_results": {"notes": ["The lowest of the face's empty states lies only 1.19 eV under the vacuum level, and so may reach well outside the face.", "The gap is wider than any in our tests, so the band edges may be off by more than in those.", "The remaining notes are on the crystal's structure and ground state.", "The crystal lies 13 meV per atom above another structure of this formula, a measured one (COD 2106385) in space group R-3m."]}, "run_times": {"this_property": ["The learned potential PET-OMat, first guess at the structure, which DFT may not use (12 atoms): 12 s on 4 vCPUs (AMD EPYC).", "The learned potential PET-OMat, screening and relaxations of candidate slabs, 3 runs (at most 128 atoms): from 37 s (1 face) to 5.7 min (13 faces) on 16 vCPUs (Intel Xeon), summing to 7.4 min.", "r²SCAN relaxation in a fixed cell, 8 runs (cell with vacuum): from 12 s (24 atoms, 15 k-points, 7 steps) to 40 s (72 atoms, 10 k-points, 4 steps) on 16 vCPUs (AMD EPYC), summing to 2.7 min.", "r²SCAN single point, 5 runs (cell with vacuum): from 13 s (36 atoms, 24 k-points) to 31 s (72 atoms, 12 k-points) on 16 vCPUs (AMD EPYC), summing to 1.7 min.", "r²SCAN single point, 10 runs: from 10 s (12 atoms, 96 k-points) to 61 s (36 atoms, 24 k-points, cell with vacuum) on 4 vCPUs (AMD EPYC), summing to 3.9 min.", "r²SCAN single point with band energies, 4 runs (cell with vacuum): from 27 s (36 atoms, 24 k-points, bands at 33 k-points) to 65 s (72 atoms, 12 k-points, bands at 21 k-points) on 16 vCPUs (AMD EPYC), summing to 3.1 min.", "r²SCAN single point with band energies, 2 runs (12 atoms, bands at 1 k-point): 7 s (32 k-points) and 8 s (64 k-points) on 4 vCPUs (AMD EPYC).", "HSE06 single point with band energies (12 atoms, 32 k-points, bands at 4 k-points): 12 s on 16 vCPUs (AMD EPYC).", "HSE06 single point, 4 runs (cell with vacuum): from 1.8 min (24 atoms, 12 k-points) to 11 min (36 atoms, 8 k-points) on 16 vCPUs (AMD EPYC), summing to 21 min.", "Together these used 10 vCPU-hours.", "These runs were for 4 cuts of its faces together."]}}